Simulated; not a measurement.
{"material": "amorphous Zn₅₇In₂₉Sn₉Ga₅ oxide", "family": "amorphous oxide semiconductors", "design": {"base": "Zn", "second": "Sn", "second_percent": 9, "third": "In", "third_percent": 29, "fourth": "Ga", "fourth_percent": 5}, "nominal_atomic_percent": {"Ga": 2.21, "In": 12.83, "O": 55.75, "Sn": 3.98, "Zn": 25.22}, "method": "The learned potential PET-MAD-S 1.6 cooled 6 melts of about 100 atoms (starting temperature 2900 to 3100 K) at 65 to 200 K/ps, with its pressure corrected to DFT's, to 45% of their starting temperature, and then to 300 K in a few ps. r²SCAN+rVV10 then relaxed each glass's atoms and volume at 0 K. Springs kept the hot anions from pairing. So fast a quench leaves more disorder than a real glass has, and the composition may really crystallise or unmix. VASP then calculated the cells in r²SCAN+rVV10 at one k-point, without spin. A cell counts as relaxed if no force is over 0.15 eV/Å. A learned potential proposes how the ions follow a strain or a field, and directions in which it slides are pinned. That can leave one cell's modulus a fifth too high. The moduli are Voigt's averages, an upper bound. Neighbours are counted within 1.32 times the cation's usual distance to its three nearest anions, and their means are over the cations. The mean bond length averages each kind of bond's median. The formation energy is from the elements' crystals and molecules, whose runs had their own cutoff and k-meshes, with no correction. The electrons' responses are plain r²SCAN's. ε∞ is from our DFT code, by perturbation theory on a 3×3×3 mesh, with the cells as VASP had relaxed them. The ions' part of κ is VASP's, with Born charges from a finite field at one k-point. The spectrum is VASP's, of independent electrons on a 3×3×3 mesh, with the empty bands raised by HSE06's shift. Tauc's line is fitted where α is 30,000 to 200,000 per cm, and no gap is given where it ends well below the cells' lowest transitions. The index is at 633 nm, from our DFT code's ε∞, with that spectrum's dispersion.", "check_against_measurements": {"summary": "Against measurements on dense films and bulk glasses of oxides and oxynitrides, this method's mean error, and its root-mean-square error in a change, were: density 1% low and 5% (45 cases); Young's modulus 18% low and 21% (29 cases); index 1% high and 3% (34 cases); dielectric constant κ 3% low and 37% (76 cases); Tauc gap 13% low and 23% (31 cases, and 1 with no value). Over amorphous materials of all sorts, they were 1% high and 2% for 50 bond lengths, and 1% high and 13% for 53 coordination numbers. No formation energy or thermal conductivity was compared. Those cases had ε∞ from VASP's finite field at one k-point, so the index and κ with our DFT code's ε∞ haven't been compared with measurements.", "properties": {"density": {"bar": "met", "least_change_taken_as_resolved": "12%"}, "Young's modulus": {"bar": "missed, with an error in a change of 21% (23% among films), against a bar of 11% and 64% for predicting no change", "least_change_taken_as_resolved": "26%"}, "refractive index": {"bar": "missed, with an error in a change of 4.1% among films, against a bar of 3.5% and 19% for predicting no change", "least_change_taken_as_resolved": "7%"}, "dielectric constant κ": {"bar": "missed, with an error in a change of 37% (45% among films), against a bar of 15% and 90% for predicting no change", "least_change_taken_as_resolved": "57%"}, "mean bond length": {"bar": "missed, with an error in a change of 2.7% among films, against a bar of 2% and 22% for predicting no change", "least_change_taken_as_resolved": "4%"}, "mean coordination number": {"bar": "missed, with an error in a change of 13% (15% among films), against a bar of 10% and 69% for predicting no change", "least_change_taken_as_resolved": "17%"}}}, "density_g_per_cm3": {"mean": 6.172, "standard_error": 0.045, "cells": 6}, "youngs_modulus_gpa": {"mean": 104.797, "standard_error": 4.067, "cells": 6}, "refractive_index": {"mean": 2.186, "standard_error": 0.016, "cells": 4}, "static_dielectric_constant": {"mean": 13.876, "standard_error": 0.239, "cells": 4}, "mean_coordination": {"mean": 4.751, "standard_error": 0.04, "cells": 6}, "mean_bond_length_angstrom": {"mean": 2.053, "standard_error": 0.003, "cells": 6}, "formation_energy_ev_per_atom": {"mean": -1.665, "standard_error": 0.01, "cells": 6}, "reuss_lower_bound_on_youngs_modulus_gpa": 97.792, "neighbours": {"Ga": {"O": {"number": 4.154, "median_distance_angstrom": 1.864}}, "In": {"O": {"number": 5.494, "median_distance_angstrom": 2.157}}, "O": {"Ga": {"number": 0.162, "median_distance_angstrom": 1.864}, "In": {"number": 1.266, "median_distance_angstrom": 2.157}, "Sn": {"number": 0.401, "median_distance_angstrom": 2.056}, "Zn": {"number": 1.94, "median_distance_angstrom": 2.0}}, "Sn": {"O": {"number": 5.583, "median_distance_angstrom": 2.056}}, "Zn": {"O": {"number": 4.291, "median_distance_angstrom": 2.0}}}, "notes_on_the_results": {"remarks": ["3 of the 6 melts showed Bragg peaks at first, and ended amorphous only when cooled again, faster.", "HSE06's highest filled and lowest empty levels at Γ, which may be a defect's, lie 2.14, 2.19, 1.91, 2.08 eV apart in the cells. It puts the six levels on each side of the gap 1.18 eV further apart, on average, than r²SCAN does.", "No Tauc gap is given, since the fitted line ends below the cells' lowest transitions.", "The cells' own indices are 2.168, 2.192, 2.230, 2.155, and those cells' mean density is 6.183 g/cm³.", "These cells' mean spectrum absorbs at the index's wavelength (α is about 2,000 cm⁻¹), so that figure is the real part."]}, "run_times": ["r²SCAN response to a field in our DFT code, 4 runs (97 to 102 atoms): 27 to 36 s each on one H100."]}